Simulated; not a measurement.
{"formula": "BaAg2TiO4", "space_group": "I222", "property": "phonon spectrum", "method": {"name": "harmonic phonons by finite displacements in r²SCAN", "program": "The DFT code for the forces and phonopy 4.13 for the dynamical matrices, with our own scripts for the force constants, their interpolation and the sums", "known_error": "In our tests of r²SCAN on insulators without moments, the highest optical frequency at Γ, without any longitudinal shift, was typically 1.3% from the measured one (91 crystals) and the entropy at 298 K 1.2% (62), with nine in ten within about 6 and 4%, but one soft polar mode was 30% too low. Those tests had phonopy's usual interpolation, and not this one, which hasn't been tested against measurement. It's least sure for the softest sound waves, which it can make too stiff or too soft, and so for the displacements, above all in layers, chains or molecules."}, "notes": ["The force constants are from frozen waves at 5 distinct wavevectors, on a superlattice that is at least 11 Å across.", "The LO–TO splitting is from Born charges and ε∞ found by perturbation theory with r²SCAN.", "The optical frequencies at Γ are without the shift of the longitudinal modes.", "The sums over the modes are given whether or not the crystal survives to each temperature, and leave out anharmonicity and thermal expansion.", "An instability between the calculated wavevectors could be missed, as could a weak one to a uniform strain.", "The Debye temperature is that of a Debye spectrum with the same mean frequency, and can lie far from the usual one, which rests on the sound waves.", "Wavevectors q are in the reciprocal axes of the conventional cell.", "The remaining notes are on the crystal's structure and ground state.", "r²SCAN puts Cu's and Ag's filled d levels too high, so such a compound's gap is typically 0.8 to 1.5 eV too narrow, and can close."], "structure": {"cell": {"a": 5.828, "b": 6.063, "c": 7.119}, "sites": [["Ag", "4i", 0, 0, 0.2917], ["Ba", "2b", 0.5, 0, 0], ["Ti", "2d", 0, 0.5, 0], ["O", "8k", 0.1741, 0.3237, 0.1534]], "relaxed_in": "r²SCAN", "starting_structure": "a calculated one from the Alexandria database"}, "values": {"has_imaginary_modes": false, "highest_frequency_cm-1": 723, "optical_frequencies_at_gamma_cm-1": [71, 73, 83, 93, 104, 110, 120, 125, 139, 210, 222, 246, 311, 328, 370, 394, 410, 601, 629, 631, 698], "highest_longitudinal_frequency_at_gamma_cm-1": 723, "frequencies_at_zone_boundary_cm-1": {"q = (1/2, 0, 1/2)": [32, 50, 70, 71, 76, 84, 98, 112, 117, 126, 129, 149, 191, 209, 248, 296, 349, 350, 394, 426, 621, 638, 700, 703], "q = (0, 0, 1)": [32, 51, 55, 75, 83, 85, 89, 95, 103, 110, 134, 162, 193, 207, 222, 291, 310, 389, 391, 444, 644, 645, 694, 700], "q = (0, 1/2, 1/2)": [43, 56, 62, 66, 84, 85, 101, 102, 114, 123, 132, 167, 193, 222, 248, 292, 311, 359, 410, 430, 616, 647, 689, 701], "q = (1/2, 1/2, 0)": [46, 53, 61, 76, 78, 83, 91, 93, 101, 117, 129, 158, 172, 211, 260, 318, 350, 358, 390, 407, 636, 646, 672, 704]}, "dispersion_cm-1": {"(ζ, 0, 0)": {"ζ = 0": [0, 0, 0, 71, 73, 91, 93, 110, 112, 120, 139, 148, 210, 223, 246, 311, 328, 370, 410, 421, 601, 629, 698, 723], "ζ = 1/4*": [18, 27, 59, 66, 73, 92, 94, 103, 112, 114, 146, 147, 197, 208, 252, 304, 344, 375, 389, 422, 609, 636, 698, 714], "ζ = 1/2*": [34, 48, 63, 63, 82, 84, 95, 97, 110, 121, 139, 154, 182, 205, 269, 287, 337, 364, 386, 429, 624, 656, 684, 703], "ζ = 3/4*": [37, 51, 63, 68, 77, 86, 88, 99, 100, 121, 124, 164, 205, 210, 236, 296, 300, 380, 391, 440, 639, 657, 681, 701], "ζ = 1": [32, 51, 55, 75, 83, 85, 89, 95, 103, 110, 134, 162, 193, 207, 222, 291, 310, 389, 391, 444, 644, 645, 694, 700]}, "(0, ζ, 0)": {"ζ = 0": [0, 0, 0, 71, 73, 83, 104, 110, 117, 125, 139, 156, 216, 222, 246, 311, 328, 370, 394, 430, 601, 631, 698, 706], "ζ = 1/4*": [17, 27, 55, 68, 73, 84, 96, 108, 115, 124, 146, 153, 208, 220, 250, 306, 339, 343, 406, 428, 608, 637, 693, 702], "ζ = 1/2*": [33, 44, 67, 71, 84, 85, 91, 106, 110, 121, 139, 156, 201, 216, 268, 281, 299, 371, 405, 428, 625, 656, 675, 700], "ζ = 3/4*": [36, 51, 63, 75, 76, 85, 89, 97, 114, 117, 130, 161, 203, 213, 229, 292, 296, 388, 395, 437, 639, 655, 681, 700], "ζ = 1": [32, 51, 55, 75, 83, 85, 89, 95, 103, 110, 134, 162, 193, 207, 222, 291, 310, 389, 391, 444, 644, 645, 694, 700]}, "(0, 0, ζ)": {"ζ = 0": [0, 0, 0, 73, 73, 83, 93, 104, 110, 120, 125, 206, 210, 222, 246, 315, 328, 372, 394, 410, 629, 631, 698, 700], "ζ = 1/4*": [21, 23, 41, 70, 78, 83, 85, 105, 115, 120, 127, 195, 209, 221, 248, 298, 320, 392, 393, 407, 631, 634, 696, 700], "ζ = 1/2*": [40, 45, 47, 68, 72, 77, 104, 107, 112, 119, 132, 171, 208, 220, 247, 265, 318, 391, 400, 419, 636, 639, 690, 704], "ζ = 3/4*": [38, 50, 58, 69, 72, 82, 102, 103, 105, 114, 134, 160, 207, 210, 220, 278, 315, 389, 394, 438, 642, 643, 690, 703], "ζ = 1": [32, 51, 55, 75, 83, 85, 89, 95, 103, 110, 134, 162, 193, 207, 222, 291, 310, 389, 391, 444, 644, 645, 694, 700]}}, "density_of_states": {"bin_width_cm-1": 40, "percent_of_modes": [4, 15, 20, 7, 7, 5, 5, 5, 3, 7, 5, 0, 0, 0, 0, 5, 5, 7, 0]}, "mean_frequency_cm-1": 259, "mean_frequency_by_element_cm-1": {"Ag": 96, "Ba": 88, "Ti": 350, "O": 362}, "debye_temperature_of_the_mean_frequency_K": 498, "widest_gap_cm-1": 157, "branch_groups": [{"branches": 20, "range_cm-1": [0, 444], "kinetic_energy_percent": {"O": 45, "Ag": 30, "Ba": 15}}, {"branches": 4, "range_cm-1": [601, 723], "kinetic_energy_percent": {"O": 73, "Ti": 27}}], "zero_point_energy_meV_per_atom": 48.3, "vibrational_free_energy_meV_per_atom": {"50 K": 47, "100 K": 43, "200 K": 25, "298 K": -2, "600 K": -125, "1000 K": -345}, "vibrational_entropy_J_per_K_mol_atoms": {"50 K": 4.7, "100 K": 11.8, "200 K": 22.7, "298 K": 30.6, "600 K": 46.4, "1000 K": 58.7}, "isochoric_heat_capacity_J_per_K_mol_atoms": {"50 K": 7.6, "100 K": 13.0, "200 K": 18.4, "298 K": 21.0, "600 K": 23.7, "1000 K": 24.5}, "isochoric_specific_heat_at_298_K_J_per_g_K": 0.362, "mean_on_site_force_constant_N_per_m": {"Ag": 87, "Ba": 75, "Ti": 502, "O": 162}, "rms_displacement_along_one_axis_at_298_K_Å": {"Ag": 0.13, "Ba": 0.111, "Ti": 0.093, "O": 0.124}, "rms_displacement_along_one_axis_at_0_K_Å": {"Ag": 0.047, "Ba": 0.041, "Ti": 0.043, "O": 0.067}, "rms_displacement_by_axis_at_298_K_Å": {"Ag": {"a": 0.107, "b": 0.108, "c": 0.167}, "Ba": {"a": 0.129, "b": 0.11, "c": 0.091}, "Ti": {"a": 0.092, "b": 0.1, "c": 0.086}, "O": {"a": 0.115, "b": 0.126, "c": 0.13}}}, "ground_state": {"method": "r²SCAN", "program": "dft", "energy_above_hull_meV_per_atom": 102, "magnetic_order": "none"}, "notes_on_the_results": {"notes": ["For the interpolation, each force constant, apart from the dipoles' part, which is summed by Ewald's method, is shared among its pair's periodic images, with weights that fall as the seventh power of their distance, and the shares are then adjusted to meet Born and Huang's conditions of rotational invariance and zero stress. That leaves the modes at the superlattice's own wavevectors as they were calculated.", "The zone's boundary is listed only where a wave doubles the cell. The softest mode there has 78% of its kinetic energy on Ag and 21% on Ba. Ag moves furthest.", "The dispersion's lines are in the reciprocal axes of the conventional cell, and run from Γ up to the wave that doubles the primitive cell. A point with * is interpolated, which is least sure for the lowest branches, and can make a real mode imaginary, or an imaginary one real. At ζ = 0 the longitudinal modes have their shift for that direction."]}, "run_times": {"this_property": ["r²SCAN single point, 15 runs (8 atoms, 6×6×6 k-mesh): 18 to 54 s each on 4 vCPUs, summing to 11 min.", "r²SCAN single point, 43 runs (16 atoms, 108 k-points): 22 to 47 s each on 16 vCPUs, summing to 21 min.", "r²SCAN DFPT permittivity and Born charges with their ground state (8 atoms, 5×5×5 k-mesh, 6×6×6 k-mesh for the field's response in a reduced basis): 2.5 min on 16 vCPUs (AMD EPYC).", "phonopy, phonon spectrum and thermal properties from given force constants (8 atoms): 3 s on 4 vCPUs (Intel Xeon).", "phonopy, phonon spectrum and thermal properties from given force constants (8 atoms): 37 s on 1 vCPU (Intel Xeon).", "phonopy, phonon density of states from given force constants (8 atoms): 12 s on 1 vCPU (Intel Xeon).", "phonopy, phonon dispersion from given force constants (8 atoms): 1 s on 1 vCPU (Intel Xeon).", "Together these used 6.9 vCPU-hours."]}}